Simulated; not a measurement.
{"material": "ZrO2 with Be on 9.38% of the cation sites and compensating vacancies on 4.69% of the O sites, stress-free", "series": ["ZrO2 with 3 X on cation sites and 3 anion vacancies, in a cell of 32 formula units, stress-free: the element X changes", "Fluorite oxides with 3 Be on cation sites and 3 anion vacancies, in a cell of 32 formula units, stress-free: the host changes", "ZrO2 with n Be on cation sites and n anion vacancies, in a cell of 32 formula units, stress-free: the number n changes"], "method": "Plane-wave PAW DFT in our DFT code, with static nuclei, in a neutral periodic cell of 32 formula units, Zr29Be3O61. Structures were searched with the learned potential PET-MAD, which also proposed the steps, and relaxed on r²SCAN+rVV10's forces at the k-point (¼, ¼, ¼). Values in r²SCAN, PBEsol and LDA are each relaxed again in that functional, on its own lattice, and HSE06's are single points on the r²SCAN+rVV10 structures. Energies, gaps and charges are taken on four k-points that include Γ, after a search for lower electronic states, which also tries spin in the main method, and in the others if the gap is narrow. A gap is between the last filled and the first empty level there, a defect's included. The smooth cutoff is centred at 570 eV, or 510 eV in HSE06. The cell's edges are free and its angles held. The polar phase's long axis is a, its polar and spacer layers alternate along b, and its polar axis is c. Space groups are those of the pure oxides. The starting state was tested for a plateau by relaxing its atoms further, towards 0.001 eV/Å, and then its cell if they moved, and any fall of over 0.5 meV per formula unit was kept. The reversed states and any minimum on a route weren't tested so. The cations are in one fixed quasi-random arrangement. Coordinations are Hoppe's effective ones, with their weighted bond lengths. The dopants' and vacancies' sites aren't searched again in the reversed state, so it can differ in energy. Uniform reversal is a climbing elastic band on which the rows of anions along c are held in step, as is the ions' net shift along a and b. The atoms are otherwise free. A barrier is its top over the starting state. That top wasn't tested for a second unstable direction, so a lower way may lie beside it. The polarisation is half the charge that a reversal moves along c, by Berry phases. Those phases, and the images' and the reversed state's energies, are at (¼, ¼, ¼). The steepest slope is the field along c at which the band's own path would run downhill throughout. Nothing is relaxed in a field, so it only estimates the intrinsic coercive field. Real films switch by nuclei and moving walls, at lower fields.", "known_errors": ["The checks against measurements give mean differences, for r²SCAN+rVV10 unless another method is named. Our marks were set beforehand. A value's is in brackets, and changes between compositions or stresses have to be within 50% of their size, with 80% going the right way.", "The polarisation by the tetragonal route, against spontaneous ones inferred from Y-doped HfO2 films: 12% off on 3 values (mark 20%). This met our marks.", "That polarisation, against √3 times the remanent one of (111) HfO2 films with Ce, Y or Zr: 2.1 times as large on 5 values (mark 20%); the changes are 46% off; 2 of 2 go the right way. This missed our marks. A remanent value counts only the part of a film that is polar and switches.", "The steepest slope of a uniform reversal's energy against its polarisation, on the route where it's least, against the coercive fields along c of (111) HfO2 films with Ce, Y or Zr: 7.7 times as large on 5 values (mark 50%). This missed our marks. Films switch by nuclei and moving walls.", "Barriers have no measured values. Other dopants weren't checked, nor the effects of vacancies or strain.", "VASP's r²SCAN+rVV10 differs by 4% on 22 barriers (of 74 meV per formula unit on average).", "In undoped crystals, on 24 barriers (of 106 meV per formula unit on average), the differences from the RPA are 5% for r²SCAN+rVV10, 7% for r²SCAN, 5% for PBEsol, 9% for LDA and 12% for HSE06.", "The free path is searched twice, the second time harder, and the lower sound one is kept. ", "Our DFT code warns that the Berry phases' mesh is coarse, but 2×2×4 k-points changed 15 polarisations by 0.3% at most.", "Another quasi-random arrangement of the dopants changed 48 uniform barriers by 11% on average, and 37 meV per formula unit at most."], "doubts": ["Some of these results are doubtful; see the notes after them."], "starting_state": {"r²SCAN+rVV10": {"a_b_c_A": [5.247, 5.068, 5.083], "volume_per_cation_site_A3": 33.79, "by_element": {"Be": {"coordination": 3.3, "bond_A": 1.602, "bader_charge_e": 1.76}, "Zr": {"coordination": 6.4, "bond_A": 2.132, "bader_charge_e": 2.68}, "O": {"coordination": 3.0, "bond_A": 2.06, "bader_charge_e": -1.36}}, "mean_anion_shifts_from_fluorite_A": {"tetragonal_along_a": 0.28, "polar_along_c": 0.184, "antipolar_along_c": 0.218}}, "gap_eV": {"r²SCAN+rVV10": 4.17, "HSE06": 5.27}}, "uniform_reversal": {"by the tetragonal structure": {"motion": "The threefold oxygens go back through their fluorite sites, and the same layers end polar.", "no_band_to_a_reversed_state": "In r²SCAN+rVV10 the reversed state relaxed to a structure nearer to the tetragonal phase. It ended 0.41 Å rms from the pure tetragonal phase, with 8 atoms over 0.7 Å from its sites, and 19% of the way to the antipolar phase.", "r²SCAN+rVV10": {"tetragonal_minimum": "a distorted one, in which only 44% of the Hf and Zr that could have eight bonds keep them", "anions'_mean_travel_against_the_cations_A": 0.126, "effective_charge_of_an_anion_over_that_travel_e": -2.19, "images": {"charge_switched_uC_per_cm2": [0.0, 3.6, 7.6, 12.1, 15.7, 20.2, 25.0], "energy_meV_per_formula_unit": [0.0, 3.0, 8.6, 11.4, 8.5, 0.5, -3.1], "largest_force_left_eV_per_A": 0.03}}, "top": {"r²SCAN+rVV10": {"a_b_c_A": [5.219, 5.082, 5.075], "volume_per_cation_site_A3": 33.65, "by_element": {"Be": {"coordination": 3.3, "bond_A": 1.601, "bader_charge_e": 1.76}, "Zr": {"coordination": 6.4, "bond_A": 2.132, "bader_charge_e": 2.68}, "O": {"coordination": 3.0, "bond_A": 2.06, "bader_charge_e": -1.36}}, "mean_anion_shifts_from_fluorite_A": {"tetragonal_along_a": 0.256, "polar_along_c": 0.122, "antipolar_along_c": 0.124}}, "gap_eV": {"r²SCAN+rVV10": 4.22, "HSE06": 5.33}}}, "with the layers changing roles": {"motion": "The spacer layers turn polar as the polar ones turn into spacers. Halfway is the Pbcn structure, or the tetragonal one where the antipolar shift vanishes.", "no_band_to_a_reversed_state": "In r²SCAN+rVV10 the reversed state relaxed to a structure nearer to the tetragonal phase. It ended 0.37 Å rms from the pure tetragonal phase, with 5 atoms over 0.7 Å from its sites, and 14% of the way to the antipolar phase."}, "across the cation planes": {"motion": "The threefold oxygens go on through a plane of cations, by the Pbcm structure. That moves charge the opposite way to the other two routes.", "no_band_to_a_reversed_state": "In r²SCAN+rVV10 the reversed state relaxed to a structure nearer to the tetragonal phase. It ended 0.43 Å rms from the pure tetragonal phase, with 9 atoms over 0.7 Å from its sites, and 18% of the way to the polar phase."}}, "notes_on_the_results": {"doubts": ["Of two searches for the stress-free polar phase, before any neutral vacancy was added, the less distorted cell was kept, which lay 24% of the way to another phase or variant. The other, at 27%, was 17 meV per formula unit lower in r²SCAN+rVV10."]}, "run_times": ["tighter r²SCAN+rVV10 relaxations of the phases in our DFT code, 12 runs (93 atoms): 40 to 145 s each on 8 vCPUs (AMD EPYC, Intel Xeon).", "one route's r²SCAN+rVV10 relaxations and elastic bands in our DFT code, with starts and steps from PET-MAD, 3 runs (93 atoms): 388 to 1,357 s each on 8 vCPUs (AMD EPYC).", "r²SCAN+rVV10 single points in our DFT code, with a search for lower electronic states and Bader charges (93 atoms): 516 s on 16 vCPUs (AMD EPYC).", "the phases, bands and saddle relaxed again in r²SCAN, in our DFT code, with steps from PET-MAD (93 atoms): 248 s on 8 vCPUs (AMD EPYC).", "tighter r²SCAN relaxations of the phases in our DFT code (93 atoms): 1,247 s on 8 vCPUs (Intel Xeon).", "r²SCAN single points in our DFT code, with a search for lower electronic states (93 atoms): 136 s on 16 vCPUs (AMD EPYC).", "the phases, bands and saddle relaxed again in PBEsol, in our DFT code, with steps from PET-MAD (93 atoms): 186 s on 8 vCPUs (AMD EPYC).", "tighter PBEsol relaxations of the phases in our DFT code (93 atoms): 254 s on 8 vCPUs (Intel Xeon).", "PBEsol single points in our DFT code, with a search for lower electronic states (93 atoms): 48 s on 16 vCPUs (AMD EPYC).", "the phases, bands and saddle relaxed again in LDA, in our DFT code, with steps from PET-MAD (93 atoms): 196 s on 8 vCPUs (AMD EPYC).", "tighter LDA relaxations of the phases in our DFT code (93 atoms): 128 s on 8 vCPUs (Intel Xeon).", "LDA single points in our DFT code, with a search for lower electronic states (93 atoms): 43 s on 16 vCPUs (AMD EPYC).", "HSE06 single points in our DFT code, with a search for lower electronic states (93 atoms): 41 s on one H200.", "r²SCAN+rVV10 single points in our DFT code, with a search for lower electronic states and Berry phases (93 atoms): 172 s on 16 vCPUs (AMD EPYC).", "r²SCAN+rVV10 single points in our DFT code, with a search for lower electronic states, 2 runs (93 atoms): 107 to 129 s each on 16 vCPUs (AMD EPYC)."]}